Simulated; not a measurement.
{"formula": "Sr3In4Bi4", "space_group": "Immm", "property": "electric field gradients and quadrupole couplings", "method": {"name": "r²SCAN+rVV10", "program": "dft", "known_error": "In our tests on 74 crystals, 83 quadrupole couplings of various elements lay typically 10% from the measured ones, and within 25% four times in five, though small ones can be far off."}, "notes": ["The gradients are for atoms at rest. Vzz is the tensor's principal value of largest size. A coupling is the size of eQVzz/h, for the isotope's tabulated quadrupole moment Q (Stone, IAEA, INDC(NDS)-0833, 2021, and for Bi arXiv:2503.19488). A site's number counts its element's sites in the structure's order. The gradients are calculated with harder PAW data than usual, which can change the gradients at elements other than Bi by about a tenth.", "Spin–orbit coupling is left out, which can move the gradients at and beside In and Bi. In our tests it moved some heavy elements' by next to nothing, and Bi's in Bi₂Se₃ by over half."], "caution": "Some of these results are doubtful; see the notes after them.", "values": {"sites": {"Sr1": {"Vzz_1e21_V_per_m2": 1.64, "asymmetry": 0.64, "isotope": "87Sr", "quadrupole_coupling_size_MHz": 12.1, "highest_NQR_line_MHz": 1.94}, "Sr2": {"Vzz_1e21_V_per_m2": -1.08, "asymmetry": 0.03, "isotope": "87Sr", "quadrupole_coupling_size_MHz": 7.97, "highest_NQR_line_MHz": 1.33}, "In": {"Vzz_1e21_V_per_m2": 5.5, "asymmetry": 0.91, "isotope": "115In", "quadrupole_coupling_size_MHz": 103, "highest_NQR_line_MHz": 15.9}, "Bi1": {"Vzz_1e21_V_per_m2": 73.7, "asymmetry": 0.16, "Vzz_axis": "along c", "isotope": "209Bi", "quadrupole_coupling_size_MHz": 752, "highest_NQR_line_MHz": 125}, "Bi2": {"Vzz_1e21_V_per_m2": -56.7, "asymmetry": 0.83, "Vzz_axis": "along c", "isotope": "209Bi", "quadrupole_coupling_size_MHz": 579, "highest_NQR_line_MHz": 90.8}}}, "structure": {"cell": {"a": 4.6, "b": 9.783, "c": 16.175}, "sites": [["Sr", "2a", 0, 0, 0], ["Sr", "4j", 0.5, 0, 0.3845], ["In", "8l", 0, 0.2895, 0.3186], ["Bi", "4h", 0, 0.219, 0.5], ["Bi", "4i", 0, 0, 0.2178]], "relaxed_in": "r²SCAN+rVV10", "starting_structure": "a calculated one from the Alexandria database"}, "ground_state": {"method": "r²SCAN+rVV10", "program": "dft", "energy_above_hull_meV_per_atom": 67, "magnetic_order": "none"}, "notes_on_the_results": {"notes": ["By Löwdin's projections, Bi1's p orbital along the axis of Vzz holds 0.97 electrons, and the two across it 1.36 each on average; Bi2's p orbital along the axis of Vzz holds 1.30 electrons, and the two across it 1.01 each on average. These counts move charge from anions to cations, so they compare only between sites with like neighbours, and to about 0.03 electron. In our tests such counts followed large changes of a gradient, but not always those of about 10%.", "At Sr1, Sr2 and In, a coarser mesh of k-points may change the gradient by up to a quarter, or by 0.04 × 10²¹ V/m² where it is small.", "Where the asymmetry is near 1, Vzz's sign and axis say little."]}, "run_times": {"this_property": ["r²SCAN+rVV10 single point with electric field gradients, 2 runs (11 atoms, 800 eV cutoff): 20 s (225 k-points) and 48 s (540 k-points) on 16 vCPUs (AMD EPYC).", "r²SCAN+rVV10 single point (11 atoms, 225 k-points): 22 s on 16 vCPUs (AMD EPYC).", "Together these used 24 vCPU-minutes."]}}